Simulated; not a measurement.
{"formula": "Ac2O2(SO4)", "space_group": "C2/c", "property": "band gap", "method": {"name": "HSE06, without phonons or spin–orbit coupling, but for the values that name the coupling", "program": "dft"}, "notes": ["HSE06's band edges were sought on its k-mesh, at points where the ground state's bands lie at or near their edges, and where its own levels pointed to a narrower gap. So a place that symmetry doesn't fix is usually taken from those bands, and is only rough.", "The change that spin–orbit coupling makes to the gap is from HSE06 made self-consistent with it.", "Coordinates of k are in the reciprocal axes of the conventional cell."], "structure": {"cell": {"a": 14.993, "b": 4.381, "c": 8.618, "beta": 106.73}, "sites": [["Ac", "8f", 0.1651, 0.0054, 0.0827], ["S", "4e", 0, 0.4416, 0.25], ["O", "8f", 0.0011, 0.243, 0.3906], ["O", "8f", 0.0853, 0.3699, 0.7908], ["O", "8f", 0.248, 0.4899, 0.6239]], "relaxed_in": "r²SCAN", "starting_structure": "a guess, made by putting other elements into another crystal's structure, and relaxing or resizing it with learned potentials"}, "values": {"band_gap_eV": 6.27, "gap_type": "indirect", "valence_top_at": "near k = (0.5, 0.33, −0.33)", "conduction_bottom_at": "Γ", "least_direct_gap_eV": 6.54, "least_direct_gap_at": "Γ", "band_gap_with_spin_orbit_eV": 6.23, "least_direct_gap_with_spin_orbit_eV": 6.43}, "ground_state": {"method": "r²SCAN", "program": "dft", "energy_above_hull_meV_per_atom": 0, "band_gap_eV": 5.32, "band_gap_with_spin_orbit_eV": 5.29, "magnetic_order": "none"}, "notes_on_the_results": {"on_the_method": {"known_error": "In our tests on 19 crystals other than halides to which it gave over 6 eV, HSE06 missed the measured gap, mostly an edge of absorption, by 0.65 eV on average, and was usually too narrow."}}, "run_times": {"this_property": ["HSE06 single point with band energies (18 atoms, 30 k-points, bands at 5 k-points): 26 s on 32 vCPUs (Intel Xeon).", "HSE06 single point with band energies (18 atoms, 16 k-points, bands at 1 k-point): 29 s on 16 vCPUs (Intel Xeon).", "HSE06+SOC single point with band energies (18 atoms, 16 k-points, bands at 1 k-point): 12 min on 32 vCPUs (Intel Xeon).", "Together these used 6.8 vCPU-hours."]}}